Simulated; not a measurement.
{"formula": "Ag2AlSnTe4", "space_group": "I-4", "property": "Bader charges", "method": {"name": "r²SCAN+rVV10, with Bader's analysis of the density", "program": "our DFT code", "known_error": "In our tests on over 100 crystals, our DFT code's and VASP's mean charges of an element differed by 0.01 e in the median, and by about 0.3 e at most, in perchlorates, where our DFT code's match a calculation with all the electrons."}, "notes": ["A Bader charge is not an oxidation state: in a salt it's usually smaller, and in an alloy it also counts how the atoms share the space.", "Our own script averages the atoms' charges, and gives any maximum of the density on a bond between two like atoms of a non-metal or metalloid to those atoms.", "Electrons between the atoms, as in an electride, count as an atom's unless the density has a maximum there.", "The values leave out spin–orbit coupling."], "caution": "The crystal's structure or ground state is in some doubt; see the notes after the results.", "structure": {"cell": {"a": 6.441, "c": 12.686}, "sites": [["Ag", "2a", 0, 0, 0], ["Ag", "2c", 0, 0.5, 0.25], ["Al", "2b", 0, 0, 0.5], ["Sn", "2d", 0, 0.5, 0.75], ["Te", "8g", 0.2272, 0.2512, 0.3843]], "relaxed_in": "r²SCAN+rVV10", "starting_structure": "a calculated one from the Alexandria database"}, "values": {"mean_charges_e": {"Ag": 0.15, "Al": 1.97, "Sn": 0.73, "Te": -0.75}, "mean_basin_volumes_Å3": {"Ag": 25.5, "Al": 8.8, "Sn": 29.9, "Te": 43.3}}, "ground_state": {"method": "r²SCAN+rVV10", "program": "our DFT code", "energy_above_hull_meV_per_atom": 96, "magnetic_order": "ferromagnetic", "kind_of_order_is_decided_in_this_method": false}, "notes_on_the_results": {"notes": ["The remaining notes are on the crystal's structure and ground state.", "The magnetic order is undecided, since no order with opposed spins was tried. DFT often gives a metal weak moments that the real one lacks, so this one's may not be real."]}, "run_times": {"this_property": ["Our DFT code, r²SCAN+rVV10 single point with Bader charges (8 atoms, 432 k-points, spin-polarised): 72 s on 16 vCPUs (AMD EPYC)."]}}